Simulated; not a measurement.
{"formula": "SrCo2(PO4)2", "space_group": "P-1", "property": "refractive index and optical absorption", "method": {"name": "r²SCAN+U by independent particles, moved to HSE06's gap, without excitons, local fields, phonons or spin–orbit coupling", "program": "dft", "known_error": "We have no test on magnets, and in our tests on 54 other crystals with direct gaps over 1.2 eV, it missed the refractive index measured below the gap by 3% on average."}, "notes": ["In a magnet one shift for all transitions is crude, and those within an ion's own shell, which colour many such crystals, are missing.", "The onsets share the error of HSE06's gap. In our tests on 44 magnetic insulators of 3d metals, HSE06 missed the measured gap, mostly an edge of absorption, by 0.7 eV on average, and was usually too wide.", "The remaining notes are on the crystal's structure and ground state.", "A crystal with this formula and space group has been made, but this one began from another, predicted structure, and needn't have the same arrangement of atoms.", "In our tests on oxides, the gap in r²SCAN with a U missed measured ones by 0.5 eV on average, and was about as often too wide as too narrow.", "r²SCAN+U can choose the wrong magnetic order, or give one to a crystal that really has none."], "structure": {"cell": {"a": 5.491, "b": 6.758, "c": 9.281, "alpha": 110.48, "beta": 101.31, "gamma": 98.18}, "sites": [["Sr", "2i", 0.25, 0.202, 0.448], ["Co", "2i", 0.1412, 0.8506, 0.058], ["Co", "2i", 0.4918, 0.3983, 0.149], ["P", "2i", 0.1077, 0.5767, 0.2647], ["P", "2i", 0.3408, 0.0262, 0.8015], ["O", "2i", 0.1202, 0.954, 0.8672], ["O", "2i", 0.1199, 0.4136, 0.1001], ["O", "2i", 0.1547, 0.4763, 0.7041], ["O", "2i", 0.1625, 0.8056, 0.2669], ["O", "2i", 0.2418, 0.9964, 0.6297], ["O", "2i", 0.322, 0.5467, 0.3841], ["O", "2i", 0.4557, 0.1129, 0.1874], ["O", "2i", 0.4886, 0.2638, 0.9145]], "relaxed_in": "r²SCAN+U (U = 2.3 eV on Co)", "starting_structure": "a calculated one from the Open Quantum Materials Database"}, "values": {"refractive_index_at_long_wavelengths": 1.72, "electronic_permittivity": 2.96, "refractive_index_at_589_nm": 1.74, "refractive_index_at_589_nm_by_polarisation": {"at 4° from b": 1.72, "at 20° from c": 1.74, "nearly perpendicular to the bc plane": 1.76}, "birefringence_at_long_wavelengths": 0.033, "birefringence_at_589_nm": 0.036, "abbe_number": 57, "onset_of_direct_absorption_at_1_per_μm_eV": 4.77, "onset_above_band_gap_eV": 0.27, "onset_of_direct_absorption_at_10_per_μm_eV": 6.07, "direct_absorption_at_589_nm_per_μm": 0, "efficiency_of_an_ideal_solar_cell_0.5_μm_thick_by_direct_absorption_percent": 0.0}, "ground_state": {"method": "r²SCAN+U", "program": "dft", "energy_above_hull_meV_per_atom": 0, "magnetic_order": "antiferromagnetic"}, "notes_on_the_results": {"notes": ["Every transition is moved up by 1.17 eV, which makes the least direct gap 4.50 eV, as in HSE06. That is also its band gap.", "The transition across r²SCAN+U's least direct gap is forbidden or nearly so: its Kane energy 2|p|²/m is under 0.01 eV. No transition at that point up to 3.0 eV higher has a mean Kane energy of 1 eV.", "Some polarisation reaches 1 per μm at 4.54 eV, and at 4.81 eV all of them do, a spread of 0.27 eV. The first polarisation lies at 21° from c and the last at 39° from b, 73° apart. In between, the strongest absorption falls back to 0.32 per μm, at 4.66 eV."]}, "run_times": {"this_property": ["HSE06 single point with band energies (52 atoms, 12 k-points, bands at 7 k-points, spin-polarised): 1.7 min on 32 vCPUs (AMD EPYC).", "r²SCAN+U single point with independent-particle optics (52 atoms, 80 k-points, 403 bands, k·p interpolation between the k-points, spin-polarised): 5.3 min on 16 vCPUs (AMD EPYC).", "r²SCAN+U single point with independent-particle optics (52 atoms, 80 k-points, 1 k-point for the optics, 137 empty bands, spin-polarised): 4.9 min on 16 vCPUs (AMD EPYC).", "Together these used 3.6 vCPU-hours."]}}